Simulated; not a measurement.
{"formula": "Al2GeO4F2", "space_group": "Pnma", "property": "point defect", "of": {"defect": "F vacancy"}, "method": {"name": "HSE06 supercell at one k-point, with the atoms held where r²SCAN left them after a search in PBEsol, and corrected for its size", "program": "VASP 6.6.1, with our DFT code for the band gap and the permittivities, and pydefect 0.10.1 for the correction", "known_error": "Seven anion vacancies' levels were 0.5 eV from measured ones on average."}, "notes": ["Charges from +1 to −1 were calculated, in a supercell of 72 atoms whose images lie 9.5 Å apart. There, at one mean-value k-point, away from Γ, VASP relaxed seven defect structures with PBEsol, and then, with r²SCAN, the best at each charge that the defect held. A relaxation stops, often at its first step in the second functional, once it is predicted to gain under 4 meV more in the first or 8 meV in the second, and that gain is counted. One that runs out of steps may have up to 50 meV left. The size correction (after Kumagai and Oba) uses a static permittivity of 6.6 to 7.0 by axis.", "The remaining notes are on the crystal's structure and ground state.", "The gap in r²SCAN is typically 20 to 30% too narrow, by our tests."], "caution": "Some of these results are doubtful; see the notes after them.", "values": {"host_band_gap_eV": 6.47, "stable_charges": [1, 0, -1], "further_charges_may_be_stable": true, "transition_levels": [{"charges": "+1/0", "above_valence_band_eV": 5.48, "below_conduction_band_eV": 0.99}, {"charges": "0/-1", "above_valence_band_eV": 5.71, "below_conduction_band_eV": 0.76}]}, "structure": {"cell": {"a": 8.988, "b": 8.529, "c": 4.758}, "sites": [["Al", "8d", 0.131, 0.082, 0.093], ["Ge", "4c", 0.4399, 0.25, 0.9003], ["O", "4c", 0.0345, 0.25, 0.2786], ["O", "4c", 0.2462, 0.25, 0.9563], ["O", "8d", 0.0088, 0.5838, 0.2063], ["F", "8d", 0.249, 0.5534, 0.8959]], "relaxed_in": "r²SCAN", "starting_structure": "a measured one from the Crystallography Open Database"}, "ground_state": {"method": "r²SCAN", "program": "our DFT code", "energy_above_hull_meV_per_atom": 0, "magnetic_order": "none"}, "notes_on_the_results": {"notes": ["VASP then ran HSE06 on three of the defect's structures and on the perfect cell, with the atoms held. Those are the states that were stable in r²SCAN or might become so, and the hybrid hasn't tested any other charge. The valence-band top is the perfect cell's highest level, moved by r²SCAN's step from its k-point to the true top, and the gap of 6.5 eV is HSE06's by our DFT code.", "As the Fermi level rises through the gap, the defect's charge goes from +1 to 0, then −1. (+1/0) lies 5.48 eV above the valence-band top and 0.99 eV below the conduction-band bottom. (0/−1) lies 5.71 eV above the valence-band top and 0.76 eV below the conduction-band bottom.", "Counting from the valence-band top, the study from r²SCAN's energies, in the same gap, has (+1/0) at 5.39 eV; (0/−1) at 5.80 eV.", "At a charge of +1, its 2 nearest Al (at first 1.82 Å away) move about 0.25 Å outwards. At a charge of 0, with one unpaired electron and 42% of the atoms' spin on two Al, its 2 nearest Al (at first 1.82 Å away) move about 0.05 Å inwards. At a charge of −1, its 2 nearest Al (at first 1.82 Å away) move about 0.4 Å inwards.", "The study in r²SCAN has these doubts, which the hybrid hasn't tested. With the Fermi level at the conduction-band bottom, O on F's site and a distant vacancy of O together cost 1.6 eV less, so there this vacancy may turn into such a pair.", "The charge 0 is stable by only 0.11 eV, which is within this method's error, so it may not be stable at all. HSE06 often makes so wide a gap too narrow, by a few tenths of an eV or, in the widest, by over 2 eV, so levels may lie further from one edge or both than is given, and one just inside the true gap may be missed."]}, "run_times": {"this_property": ["Our DFT code, r²SCAN single point (36 atoms, 24 k-points): 13 s on 4 vCPUs (AMD EPYC).", "Our DFT code, HSE06 single point (36 atoms, 16 k-points): 64 s on 16 vCPUs (AMD EPYC).", "Our DFT code, r²SCAN single point with band energies (36 atoms, 54 k-points, bands at 4 k-points): 11 s on 16 vCPUs (AMD EPYC).", "Our DFT code, r²SCAN DFPT Γ-point phonons, permittivity and Born charges with their ground state (36 atoms, 24 k-points, further k-points of its own for the field's response): 81 s on 16 vCPUs (AMD EPYC).", "pydefect, finite-size charge corrections, 8 runs: 2 s each on 4 vCPUs (AMD EPYC), summing to 16 s.", "Its runs, timed or not, include those on the perfect crystal, and the semilocal search for the defect's structures."]}}